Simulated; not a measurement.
{"formula": "ZrV2", "space_group": "Fd-3m", "property": "electric field gradients and quadrupole couplings", "method": {"name": "r²SCAN", "program": "dft", "known_error": "In our tests on 74 crystals, none a known magnet or with a U, 83 quadrupole couplings lay typically 10% from the measured ones, but small ones can be far off, and in four salts with nearly degenerate d orbitals Fe's Mössbauer splittings were mostly 1.6 to 3 times too large."}, "notes": ["The gradients are for atoms at rest. Vzz is the tensor's principal value of largest size. A coupling is the size of eQVzz/h, for the isotope's tabulated quadrupole moment Q (Stone, IAEA, INDC(NDS)-0833, 2021).", "The gradients are those of the magnetic state, whose order, uneven filling of the orbitals or slight distortion can give a site a gradient or an asymmetry that the structure's symmetry forbids. Where it makes a site's atoms differ, the largest is given. An NQR line leaves out the hyperfine field of that order, which would split it.", "The remaining notes are on the crystal's structure and ground state.", "A real form can lie above another if it is made at high pressure or temperature. DFT can also misrank two forms, as r²SCAN puts rutile above anatase, and hcp Co above bcc.", "r²SCAN can give a metal moments that are too large, or that the real one lacks, and can choose the wrong order."], "caution": "Some of these results are doubtful; see the notes after them.", "values": {"sites": {"Zr": {"Vzz_1e21_V_per_m2": 0.77, "asymmetry": 0.0, "isotope": "91Zr", "quadrupole_coupling_size_MHz": 3.26, "highest_NQR_line_MHz": 0.978}, "V": {"Vzz_1e21_V_per_m2": 1.32, "asymmetry": 0.21, "Vzz_axis": "at 72° to its shortest bond (to V)", "isotope": "51V", "quadrupole_coupling_size_MHz": 1.66, "highest_NQR_line_MHz": 0.355}}}, "structure": {"origin_choice": 2, "cell": {"a": 7.42}, "sites": [["Zr", "8a", 0.125, 0.125, 0.125], ["V", "16d", 0.5, 0.5, 0.5]], "relaxed_in": "r²SCAN", "starting_structure": "a measured one from the Crystallography Open Database"}, "ground_state": {"method": "r²SCAN", "program": "dft", "energy_above_hull_meV_per_atom": 63, "magnetic_order": "antiferromagnetic", "kind_of_order_is_decided_in_this_method": false}, "notes_on_the_results": {"notes": ["By Löwdin's projections, V's d orbitals hold 3.98 electrons, and dxy + dx²−y² − (dxz + dyz)/2 − dz² is +0.08, with z along the axis of Vzz. These counts move charge from anions to cations, so they compare only between sites with like neighbours, and to about 0.03 electron. A positive imbalance makes Vzz more positive, but uneven p orbitals, which aren't counted, often outweigh it.", "At Zr, a coarser mesh of k-points may change the gradient by up to a quarter, or by 0.04 × 10²¹ V/m² where it is small.", "The remaining notes are on the crystal's structure and ground state.", "Another structure of this formula, one from the Materials Project in space group P6_3/mmc, lies 15 meV per atom below the crystal.", "The magnetic order is undecided, since the lowest states are too close to rank with confidence.", "In its magnetic order, a distortion strains the crystal by up to 0.3%, which is averaged out in the structure that is given."]}, "run_times": {"this_property": ["r²SCAN single point with electric field gradients, 2 runs (6 atoms, spin-polarised): 32 s (12×12×12 k-mesh) and 74 s (16×16×16 k-mesh) on 16 vCPUs (AMD EPYC).", "r²SCAN single point (6 atoms, 10×10×10 k-mesh, spin-polarised): 29 s on 16 vCPUs (AMD EPYC).", "Together these used 36 vCPU-minutes."]}}